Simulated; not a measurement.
{"formula": "BaPd5", "space_group": "P6/mmm", "property": "surface energy and work function", "of": {"face": "(1 0 -1 1)", "terminations": ["half a plane of Pd, with Pd at 0.54 Å and Pd at 1.07 Å beneath it as cut", "half a plane of Pd, with BaPd2 at 1.07 Å beneath it as cut"]}, "method": {"name": "r²SCAN on a slab", "program": "dft", "known_error": "In our r²SCAN tests, work functions were 0.2 eV too low on average and up to 0.7 (37 faces of 16 crystals), and five elements' mean surface energies within 21% of measurement; compounds' are untested."}, "notes": ["The surface stress is rough: in our test on one face of a metal, it went from 0.8 to 1.9 N/m with the mesh and the thickness.", "The cut leaves half of one plane on each side, and a face that ends in a whole plane can have very different values.", "The cut breaks 26.4 Pd–Pd (2.70 to 3.20 Å) and 23.6 Ba–Pd (3.20 to 3.53 Å) bonds per nm², for the two new faces together.", "The slab's two sides differ, so its energy and stress are their means, and any pair of numbers is in the order of the terminations.", "The slab is bare and stoichiometric. A learned potential (PET-OMat) chose its cut and starting positions, from which r²SCAN relaxed it, with its middle held. A reconstruction may have been missed, and no other thickness was tried."], "structure": {"cell": {"a": 5.547, "c": 4.354}, "sites": [["Ba", "1a", 0, 0, 0], ["Pd", "2c", "1/3", "2/3", 0], ["Pd", "3g", 0.5, 0, 0.5]], "relaxed_in": "r²SCAN", "starting_structure": "a calculated one from the Materials Project", "slab": {"atoms": 60, "thickness_A": 16.1, "surface_cell": {"a": 7.05, "b": 10.55, "gamma": 75.2}}}, "values": {"mean_surface_energy_J_per_m2": 1.32, "work_function_eV": [4.29, 3.57], "mean_tensile_surface_stress_averaged_over_directions_N_per_m": 1.3, "outer_atoms_move_out_from_slab_middle_A": [{"Pd": -0.25}, {"Pd": -0.24}]}, "ground_state": {"method": "r²SCAN", "program": "dft", "energy_above_hull_meV_per_atom": 0, "magnetic_order": "none"}, "notes_on_the_results": {"notes": ["Another cut of this face gives 1.34 J/m², as the mean of its two sides.", "Another cut of this face gives 1.33 J/m²."]}, "run_times": {"this_property": ["The learned potential PET-OMat, first guess at the structure, which DFT may not use (6 atoms): 8 s on 4 vCPUs (AMD EPYC).", "The learned potential PET-OMat, screening and relaxations of candidate slabs, 3 runs (at most 112 atoms): from 43 s (1 face) to 2.4 min (12 faces) on 16 vCPUs, summing to 4.1 min.", "r²SCAN relaxation in a fixed cell, 7 runs (cell with vacuum): from 22 s (24 atoms, 49 k-points, 4 steps) to 4.7 min (60 atoms, 24 k-points, 5 steps) on 16 vCPUs, summing to 13 min.", "r²SCAN single point, 10 runs: from 20 s (24 atoms, 100 k-points, cell with vacuum) to 4.8 min (60 atoms, 48 k-points, cell with vacuum) on 16 vCPUs (AMD EPYC), summing to 17 min.", "r²SCAN single point, 3 runs (6 atoms): from 14 s (1,500 k-points) to 47 s (2,100 k-points) on 4 vCPUs (AMD EPYC), summing to 1.8 min.", "Together these used 9.3 vCPU-hours.", "These runs were for 7 cuts of its faces together."]}}